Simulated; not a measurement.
{"formula": "BaCuMgF7", "space_group": "P2_1/c", "property": "band gap", "method": {"name": "HSE06, without phonons or spin–orbit coupling", "program": "dft", "known_error": "In our tests on 44 magnetic insulators of 3d metals, HSE06 missed the measured gap, mostly an edge of absorption, by 0.7 eV on average, and was usually too wide."}, "notes": ["Excitations within a partly filled d shell can absorb light far below this gap.", "Coordinates of k are in the reciprocal axes of the conventional cell.", "The remaining notes are on the crystal's structure and ground state.", "r²SCAN can choose the wrong magnetic order, or give one to a crystal that really has none."], "structure": {"cell": {"a": 5.483, "b": 9.752, "c": 9.509, "beta": 93.07}, "sites": [["Ba", "4e", 0.2385, 0.1804, -0.0005], ["Cu", "4e", 0.3052, 0.6147, 0.1869], ["Mg", "4e", 0.1976, 0.6041, 0.8108], ["F", "4e", 0.0285, 0.7124, 0.2496], ["F", "4e", 0.1199, 0.5423, 0.6256], ["F", "4e", 0.131, 0.0451, 0.6316], ["F", "4e", 0.2411, 0.6905, 0.0024], ["F", "4e", 0.3818, 0.5454, 0.3649], ["F", "4e", 0.3935, 0.0529, 0.3747], ["F", "4e", 0.4764, 0.7216, 0.7467]], "relaxed_in": "r²SCAN", "starting_structure": "a calculated one from the Materials Project"}, "values": {"band_gap_eV": 3.52, "gap_type": "indirect", "valence_top_at": "Γ", "conduction_bottom_at": "zone-boundary point k = (0.5, 0.5, 0)", "least_direct_gap_eV": 3.59, "least_direct_gap_at": "zone-boundary point k = (0, 0.5, 0)"}, "ground_state": {"method": "r²SCAN", "program": "dft", "energy_above_hull_meV_per_atom": 0, "band_gap_eV": 1.8, "magnetic_order": "antiferromagnetic"}, "run_times": {"this_property": ["HSE06 single point with band energies (40 atoms, 16 k-points, bands at 4 k-points, spin-polarised): 2.5 min on 32 vCPUs (Intel Xeon)."]}}